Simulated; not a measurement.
{"formula": "Mg2Pd9Sn", "space_group": "I4mm", "property": "electric field gradients and quadrupole couplings", "method": {"name": "r²SCAN", "program": "our DFT code", "known_error": "In our tests on 74 crystals, 83 quadrupole couplings of various elements lay typically 10% from the measured ones, and within 25% four times in five, though small ones can be far off."}, "notes": ["The gradients are for atoms at rest. Vzz is the tensor's principal value of largest size. A coupling is the size of eQVzz/h, for the isotope's tabulated quadrupole moment Q (Stone, IAEA, INDC(NDS)-0833, 2021). A site's number counts its element's sites in the structure's order.", "Spin–orbit coupling is left out, which can move the gradients at and beside Sn. In our tests it moved some heavy elements' by next to nothing, and Bi's in Bi₂Se₃ by over half."], "caution": "Some of these results are doubtful; see the notes after them.", "values": {"sites": {"Mg1": {"Vzz_1e21_V_per_m2": 0.08, "asymmetry": 0.0, "Vzz_axis": "along c", "isotope": "25Mg", "quadrupole_coupling_size_MHz": 0.398, "highest_NQR_line_MHz": 0.119}, "Mg2": {"Vzz_1e21_V_per_m2": -0.01}, "Pd1": {"Vzz_1e21_V_per_m2": -5.24, "asymmetry": 0.0, "isotope": "105Pd", "quadrupole_coupling_size_MHz": 83.7, "highest_NQR_line_MHz": 25.1}, "Pd2": {"Vzz_1e21_V_per_m2": -2.61, "asymmetry": 0.0, "isotope": "105Pd", "quadrupole_coupling_size_MHz": 41.7, "highest_NQR_line_MHz": 12.5}, "Pd3": {"Vzz_1e21_V_per_m2": -2.87, "asymmetry": 0.0, "isotope": "105Pd", "quadrupole_coupling_size_MHz": 45.7, "highest_NQR_line_MHz": 13.7}, "Pd4": {"Vzz_1e21_V_per_m2": -3.08, "asymmetry": 0.34, "isotope": "105Pd", "quadrupole_coupling_size_MHz": 49.1, "highest_NQR_line_MHz": 14.4}, "Pd5": {"Vzz_1e21_V_per_m2": 4.23, "asymmetry": 0.77, "isotope": "105Pd", "quadrupole_coupling_size_MHz": 67.5, "highest_NQR_line_MHz": 18.5}, "Pd6": {"Vzz_1e21_V_per_m2": -5.87, "asymmetry": 0.26, "isotope": "105Pd", "quadrupole_coupling_size_MHz": 93.7, "highest_NQR_line_MHz": 27.8}, "Sn": {"Vzz_1e21_V_per_m2": -1.72, "asymmetry": 0.0}}}, "structure": {"cell": {"a": 4.009, "c": 23.134}, "sites": [["Mg", "2a", 0, 0, 0], ["Mg", "2a", 0, 0, 0.1633], ["Pd", "2a", 0, 0, 0.3302], ["Pd", "2a", 0, 0, 0.4987], ["Pd", "2a", 0, 0, 0.6648], ["Pd", "4b", 0, 0.5, 0.0818], ["Pd", "4b", 0, 0.5, 0.2471], ["Pd", "4b", 0, 0.5, 0.4156], ["Sn", "2a", 0, 0, 0.8325]], "relaxed_in": "r²SCAN", "starting_structure": "a calculated one, made by putting other elements into a structure from the Materials Project or the Crystallography Open Database and relaxing it with the learned potential PET-OMat"}, "ground_state": {"method": "r²SCAN", "program": "our DFT code", "energy_above_hull_meV_per_atom": 8, "magnetic_order": "none"}, "notes_on_the_results": {"notes": ["At Mg1, a coarser mesh of k-points changes the gradient by 9%.", "At Mg2, a coarser mesh of k-points changes the gradient by 75%.", "The gradient at Pd1, Pd2, Pd3, Pd4, Pd5 and Pd6 is what is left of large parts that cancel. In our repeats of gradients over 0.3 × 10²¹ V/m² that passed our other checks, our DFT code's and VASP's sizes differed by over a quarter at 3 of 36 sites of Pd and 12 of 55 of Pt.", "At Pd1, Pd2, Pd3, Pd4, Pd5, Pd6 and Sn, a coarser mesh of k-points may change the gradient by up to a quarter, or by 0.04 × 10²¹ V/m² where it is small.", "At Mg2 the asymmetry comes out as 0.00, with Vzz along c, and 25Mg's coupling and highest NQR line as 0.069 and 0.021 MHz. Only Vzz is given as a value, and it shows only that the gradient is near zero, since in a metal so small a one may be mostly the k-mesh's noise."]}, "run_times": {"this_property": ["Our DFT code, r²SCAN single point with electric field gradients (12 atoms, 1,024 k-points): 24 s on 16 vCPUs (AMD EPYC).", "Our DFT code, r²SCAN single point with electric field gradients (12 atoms, 576 k-points): 39 s on 4 vCPUs (AMD EPYC).", "Together these used 9.0 vCPU-minutes."]}}